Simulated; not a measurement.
{"material": "amorphous SiO₂/largely crystalline HfO₂ with an oxide layer of Ti, at 10.9×10¹⁴ cations/cm²", "family": "thinner and thicker dipole layers between amorphous silica and largely crystalline hafnia", "design": {"dopant": "Ti", "codopant": null, "share": 50, "cations": 12}, "added_cations_1e14_per_cm2": {"Ti": 10.88}, "method": "Learned potentials made this structure. NEP89 quenched the two films, and PET-MAD relaxed them, and then, with every mass set to 25 u, melted the middle of the stack at 5000 K, held it at 3200 K for 4.5 ps, cooled it to 1400 K in 9 ps and then to 100 K, and relaxed it. r²SCAN at 500 eV (PAW, Γ point, dipole correction) then relaxed it for up to 12 steps, towards 0.12 eV/Å. Atoms tagged 0 stayed where the potentials put them, and those tagged 2 moved as one body. The undoped stacks' and crystalline oxides' values were calculated beforehand in the DFT code, with the same PAW files. A threshold shift is the vacuum step of a blank, which is the same stack with a layer of HfO₂, less this stack's. The blank's layer has as many cations as this one. What HSE06 adds to the blank is taken from a blank with eight. No cell was tested for whether bonds still join the silica to the hafnia.", "check_against_measurements": "At this dose the method failed its check. With La, Al and Y, mean shifts from the blank were 0.37 V off, where predicting no shift gives 0.29, though the three came out in the measured order. From the stack with no layer, which wasn't the check's zero, they were 0.20 V off. The measured values were interpolated or scaled from other doses, and the other elements and quantities are unchecked at this one. Measured with Ti alone, in other stacks: about +0.25 V for 1 nm of its oxide (Maeng et al., Applied Physics Letters 96, 082905, 2010).", "limits": "There is no silicon channel, gate metal or fixed charge, and the layer was put at the interface by hand. The potentials have no explicit long-range electrostatics. PET-MAD's energies favour large dipoles more than r²SCAN's do, so it probably exaggerates differences between layers. The slab's free faces can set its gap. The melt's height is fixed by an assumed volume for each oxide, which the added thickness mostly repeats.", "note": "This is one small glass. Its step scatters from glass to glass by 0.6 to 1.2 V, depending on the layer, so only the mean of many is a prediction. A state's shares are as the DFT code divides it among the atoms, and another division would give other shares.", "zero_of_the_shifts": "The blank only adds HfO₂ to HfO₂, which should shift nothing, yet its vacuum step lies 0.41 ± 0.05 V from that of the stack with no layer, for an unknown cause. So the zero of these shifts is unsure by about that much, and those from the blank were mostly more negative than the measured ones. This layer's mean shift is negative from the blank and positive from the stack with no layer, so the calculation doesn't show which way it moves a threshold.", "threshold_shift_of_all_cells_V": {"mean": -0.198, "standard_error": 0.073, "cells": 126, "mean_from_the_stack_with_no_layer": 0.211}, "r2SCAN": {"vacuum_step_hafnia_less_silica_eV": -2.131, "slab_gap_eV": 3.028, "highest_filled_state_shares": {"O": 0.94, "Si": 0.0, "Hf": 0.05, "Ti": 0.01}, "lowest_empty_state_shares": {"O": 0.2, "Si": 0.0, "Hf": 0.04, "Ti": 0.76}, "threshold_shift_V": 0.321, "largest_force_left_eV_per_angstrom": 0.051, "dopants": {"Ti": {"effective_coordination_number": 4.66, "oxygen_bond_angstrom": 1.889, "share_of_its_oxygens_on_Si": 0.23, "share_of_its_oxygens_on_Hf": 0.7}}, "Si_O_Si_bridges": 42, "oxygens_on_one_Si": 12, "O_O_bonds": 0}, "structure_from_the_learned_potentials": {"cell_angstrom": [10.5, 10.5, 30.0], "elements": "O Si Si Si O O O Si O O O Si Si O Si O Si Si Si O Si O O Si O O O Si Si O O O O O Si O O Si O O Si O O O O Si O O Si O O O O Si O Si O O O Si Si O O Si O O O O O O O O Hf O O Hf O O O O Hf O O Hf Hf O Hf O O O Hf O Hf O O O O O Hf O Hf O O O Hf O O Hf O O Hf Hf O O Hf O O O O Hf Hf O O O O Hf O Hf O O Hf O O O Hf O O O Hf O Hf O O Hf O O O Ti O O Ti Ti O O Ti O O O O Ti Ti O O O O O Ti O Ti O O O Ti Ti Ti O O O Ti O", "tags": "111000111110010001101110010110011100010110000011001010110000011100100001212122111212211222111112212121112212111121222211221111222212112222221121111111111111111111111111111111111111", "positions_angstrom": [[5.11, 2.294, 11.749], [4.048, 3.495, 11.455], [6.447, 7.318, 9.134], [1.159, 3.825, 5.934], [6.919, 7.622, 5.949], [6.469, 1.469, 6.171], [10.403, 4.187, 9.874], [9.416, 3.584, 11.006], [2.232, 7.476, 15.768], [7.121, 0.564, 11.026], [1.518, 10.267, 10.753], [8.874, 3.632, 6.259], [10.361, 4.846, 8.434], [7.237, 3.099, 13.503], [3.841, 4.795, 5.737], [1.033, 4.197, 7.52], [7.846, 0.888, 6.848], [8.204, 1.096, 9.939], [4.222, 9.284, 9.966], [4.77, 3.497, 5.338], [7.822, 6.173, 11.686], [9.734, 0.616, 10.111], [0.908, 5.331, 12.626], [8.081, 8.376, 6.833], [1.217, 0.791, 8.17], [8.566, 4.75, 11.672], [1.856, 8.238, 7.351], [4.5, 9.772, 14.035], [0.537, 10.444, 9.441], [8.982, 2.022, 6.552], [10.392, 9.069, 8.803], [4.661, 4.648, 12.405], [5.521, 8.376, 9.885], [6.882, 6.09, 13.003], [2.26, 1.358, 7.068], [3.602, 4.779, 7.336], [3.718, 9.927, 8.561], [7.953, 2.589, 14.863], [2.317, 4.683, 5.145], [8.322, 2.677, 10.241], [5.661, 0.78, 11.707], [7.567, 8.204, 8.392], [1.594, 2.268, 5.919], [10.159, 4.002, 5.307], [4.715, 6.122, 5.416], [6.066, 3.047, 6.221], [2.521, 3.232, 11.939], [4.534, 0.1, 10.796], [0.318, 7.854, 7.826], [0.245, 6.421, 8.6], [9.349, 6.225, 17.449], [8.157, 9.908, 6.292], [3.134, 9.696, 13.103], [4.162, 3.597, 8.279], [9.291, 1.684, 14.608], [1.205, 3.733, 12.764], [7.372, 3.883, 5.697], [3.384, 2.216, 7.88], [7.768, 0.681, 8.434], [3.17, 9.232, 7.184], [5.41, 7.195, 6.426], [4.055, 3.872, 9.864], [7.05, 6.342, 10.258], [2.204, 9.204, 11.823], [5.585, 6.609, 7.94], [2.811, 0.039, 6.291], [5.637, 0.047, 13.158], [9.612, 7.793, 6.706], [8.996, 4.578, 7.582], [4.389, 8.449, 6.494], [5.712, 3.369, 7.793], [3.152, 8.376, 10.785], [4.142, 0.086, 24.426], [5.109, 8.346, 14.619], [5.615, 0.087, 23.042], [2.964, 0.327, 20.709], [2.85, 8.844, 24.799], [8.135, 7.086, 22.847], [7.073, 1.603, 21.252], [4.027, 4.326, 18.636], [0.419, 1.825, 18.917], [8.138, 3.586, 22.848], [10.324, 7.283, 19.678], [4.142, 3.587, 24.429], [6.727, 5.34, 23.333], [1.698, 5.35, 21.207], [9.05, 7.79, 16.11], [5.61, 7.088, 23.039], [0.043, 1.836, 24.85], [0.043, 8.838, 24.852], [3.581, 0.471, 17.239], [8.945, 4.013, 18.575], [8.234, 3.634, 20.626], [9.453, 1.973, 20.373], [9.46, 5.254, 20.711], [2.889, 0.088, 22.841], [5.29, 8.836, 24.854], [4.203, 5.219, 20.95], [9.394, 3.586, 24.43], [9.424, 8.851, 21.292], [1.476, 5.341, 23.327], [1.704, 1.876, 21.224], [9.849, 6.943, 14.546], [6.4, 3.402, 19.754], [1.48, 1.839, 23.326], [0.358, 7.09, 23.036], [6.907, 8.85, 21.182], [6.73, 1.837, 23.334], [1.166, 5.074, 17.05], [4.612, 6.842, 17.156], [2.968, 6.878, 20.738], [8.51, 7.135, 20.784], [5.614, 3.588, 23.042], [6.973, 5.442, 21.144], [1.479, 8.839, 23.325], [0.364, 0.089, 23.036], [0.041, 5.338, 24.852], [5.288, 5.338, 24.855], [2.106, 8.856, 20.838], [2.849, 3.675, 20.602], [9.392, 7.088, 24.429], [8.14, 0.081, 22.849], [6.95, 1.746, 15.809], [9.162, 0.753, 17.32], [2.4, 9.209, 17.91], [8.632, 0.06, 20.794], [2.887, 3.589, 22.845], [9.397, 0.085, 24.428], [8.101, 5.34, 24.803], [8.103, 1.839, 24.804], [7.09, 0.32, 17.162], [2.847, 5.343, 24.798], [4.718, 7.449, 19.884], [4.774, 10.242, 20.067], [6.728, 8.838, 23.332], [2.883, 7.097, 22.843], [0.362, 3.59, 23.037], [2.851, 1.84, 24.798], [4.139, 7.089, 24.427], [5.291, 1.837, 24.855], [0.133, 5.387, 18.903], [7.15, 7.225, 19.183], [8.101, 8.837, 24.805], [5.664, 5.491, 19.515], [3.321, 4.828, 16.054], [3.344, 2.471, 16.637], [9.02, 7.247, 11.856], [10.267, 0.866, 15.88], [10.241, 9.529, 15.347], [4.235, 0.053, 15.425], [8.04, 4.938, 17.067], [5.969, 8.786, 19.566], [1.708, 0.341, 16.103], [7.269, 6.653, 16.113], [4.684, 3.821, 16.882], [4.231, 2.093, 20.757], [2.379, 1.1, 18.89], [1.386, 3.393, 14.361], [7.314, 0.014, 19.214], [5.77, 1.642, 19.873], [1.378, 9.021, 16.253], [0.066, 8.423, 17.454], [7.523, 9.154, 16.122], [2.101, 6.664, 18.864], [10.411, 2.952, 12.125], [0.068, 10.326, 19.514], [5.854, 7.891, 16.229], [1.076, 8.292, 12.507], [6.069, 4.531, 13.565], [5.529, 9.316, 17.617], [5.552, 4.268, 15.253], [5.368, 1.468, 17.982], [10.499, 6.9, 12.88], [0.861, 8.719, 19.146], [2.813, 6.348, 17.044], [1.22, 3.642, 19.339], [6.335, 4.69, 17.687], [0.561, 2.41, 16.944], [1.794, 3.59, 16.112], [8.475, 3.921, 15.678]]}, "structure_after_r2SCAN": {"cell_angstrom": [10.5, 10.5, 30.0], "elements": "O Si Si Si O O O Si O O O Si Si O Si O Si Si Si O Si O O Si O O O Si Si O O O O O Si O O Si O O Si O O O O Si O O Si O O O O Si O Si O O O Si Si O O Si O O O O O O O O Hf O O Hf O O O O Hf O O Hf Hf O Hf O O O Hf O Hf O O O O O Hf O Hf O O O Hf O O Hf O O Hf Hf O O Hf O O O O Hf Hf O O O O Hf O Hf O O Hf O O O Hf O O O Hf O Hf O O Hf O O O Ti O O Ti Ti O O Ti O O O O Ti Ti O O O O O Ti O Ti O O O Ti Ti Ti O O O Ti O", "tags": "111000111110010001101110010110011100010110000011001010110000011100100001212122111212211222111112212121112212111121222211221111222212112222221121111111111111111111111111111111111111", "positions_angstrom": [[5.006, 2.418, 11.696], [3.967, 3.619, 11.403], [6.421, 7.346, 9.112], [1.159, 3.825, 5.934], [6.919, 7.622, 5.949], [6.469, 1.469, 6.171], [10.4, 4.194, 9.866], [9.35, 3.669, 10.97], [2.066, 7.924, 15.676], [7.089, 0.689, 11.042], [1.488, 10.371, 10.7], [8.874, 3.632, 6.259], [10.361, 4.846, 8.434], [7.005, 3.483, 13.268], [3.841, 4.795, 5.737], [1.033, 4.197, 7.52], [7.846, 0.888, 6.848], [8.175, 1.164, 9.926], [4.227, 9.329, 9.977], [4.77, 3.497, 5.338], [7.812, 6.297, 11.593], [9.698, 0.668, 10.09], [0.828, 5.505, 12.483], [8.081, 8.376, 6.833], [1.217, 0.791, 8.17], [8.58, 4.888, 11.645], [1.856, 8.238, 7.351], [4.306, 10.132, 14.016], [0.49, 10.479, 9.408], [8.982, 2.022, 6.552], [10.392, 9.069, 8.803], [4.537, 4.86, 12.27], [5.508, 8.394, 9.892], [6.829, 6.354, 12.882], [2.26, 1.358, 7.068], [3.602, 4.779, 7.336], [3.718, 9.927, 8.561], [7.726, 2.965, 14.62], [2.317, 4.683, 5.145], [8.27, 2.756, 10.204], [5.611, 0.925, 11.675], [7.567, 8.204, 8.392], [1.594, 2.268, 5.919], [10.159, 4.002, 5.307], [4.715, 6.122, 5.416], [6.066, 3.047, 6.221], [2.444, 3.371, 11.89], [4.551, 0.179, 10.746], [0.318, 7.854, 7.826], [0.245, 6.421, 8.6], [9.004, 6.677, 17.29], [8.157, 9.908, 6.292], [2.987, 9.998, 13.057], [4.162, 3.597, 8.279], [9.072, 2.092, 14.351], [1.11, 3.91, 12.645], [7.372, 3.883, 5.697], [3.384, 2.216, 7.88], [7.768, 0.681, 8.434], [3.17, 9.232, 7.184], [5.41, 7.195, 6.426], [4.0, 3.958, 9.824], [7.023, 6.325, 10.184], [2.152, 9.361, 11.796], [5.585, 6.609, 7.94], [2.811, 0.039, 6.291], [5.534, 0.268, 13.156], [9.612, 7.793, 6.706], [8.996, 4.578, 7.582], [4.389, 8.449, 6.494], [5.712, 3.369, 7.793], [3.151, 8.485, 10.855], [3.634, 0.724, 24.158], [4.829, 8.696, 14.649], [5.106, 0.725, 22.773], [2.49, 0.967, 20.441], [2.342, 9.482, 24.53], [7.627, 7.724, 22.578], [6.577, 2.224, 20.992], [3.604, 4.883, 18.37], [-0.088, 2.436, 18.697], [7.63, 4.224, 22.58], [9.926, 7.899, 19.497], [3.634, 4.225, 24.16], [6.218, 5.978, 23.064], [1.205, 5.966, 20.941], [8.788, 8.181, 15.872], [5.102, 7.726, 22.77], [-0.465, 2.474, 24.581], [-0.465, 9.476, 24.583], [3.233, 0.934, 17.12], [8.618, 4.4, 18.354], [7.762, 4.235, 20.363], [8.99, 2.567, 20.231], [8.977, 5.863, 20.401], [2.381, 0.726, 22.572], [4.782, 9.474, 24.586], [3.731, 5.855, 20.652], [8.886, 4.224, 24.161], [8.902, 9.458, 21.059], [0.968, 5.979, 23.059], [1.226, 2.492, 20.968], [9.711, 7.226, 14.425], [5.908, 4.038, 19.554], [0.972, 2.477, 23.057], [-0.15, 7.728, 22.768], [6.384, 9.55, 20.93], [6.222, 2.475, 23.066], [0.892, 5.564, 16.862], [4.412, 7.225, 17.229], [2.506, 7.506, 20.497], [8.039, 7.74, 20.505], [5.106, 4.226, 22.773], [6.505, 6.116, 20.84], [0.97, 9.477, 23.056], [-0.145, 0.726, 22.767], [-0.467, 5.976, 24.583], [4.78, 5.976, 24.586], [1.637, 9.488, 20.597], [2.415, 4.282, 20.367], [8.884, 7.726, 24.16], [7.632, 0.719, 22.58], [6.689, 2.067, 15.453], [8.808, 1.239, 17.053], [2.016, 9.734, 17.755], [8.144, 0.672, 20.558], [2.379, 4.227, 22.576], [8.889, 0.723, 24.159], [7.593, 5.978, 24.534], [7.595, 2.477, 24.535], [6.76, 0.786, 16.904], [2.339, 5.981, 24.53], [4.269, 8.126, 19.744], [4.22, 10.935, 19.546], [6.22, 9.475, 23.063], [2.375, 7.735, 22.574], [-0.146, 4.228, 22.768], [2.343, 2.478, 24.529], [3.631, 7.727, 24.158], [4.783, 2.475, 24.586], [-0.18, 5.991, 18.735], [6.709, 7.926, 18.871], [7.593, 9.475, 24.536], [5.166, 6.137, 19.168], [3.08, 5.246, 15.834], [2.96, 2.903, 16.495], [8.987, 7.406, 11.695], [9.997, 1.284, 15.663], [9.95, 9.938, 15.128], [3.983, 0.526, 15.315], [7.74, 5.33, 16.866], [5.498, 9.406, 19.306], [1.426, 0.762, 15.88], [7.0, 7.028, 15.869], [4.42, 4.144, 16.721], [3.771, 2.692, 20.511], [1.862, 1.654, 18.644], [1.231, 3.634, 14.244], [6.843, 0.686, 18.968], [5.327, 2.263, 19.59], [1.106, 9.448, 16.049], [-0.252, 8.867, 17.22], [7.246, 9.521, 16.067], [1.71, 7.172, 18.648], [10.343, 3.047, 12.086], [-0.444, 10.914, 19.267], [5.627, 8.269, 16.209], [1.024, 8.454, 12.486], [5.876, 4.896, 13.469], [5.156, 9.868, 17.393], [5.297, 4.49, 15.142], [5.049, 2.192, 17.648], [10.42, 7.076, 12.778], [0.412, 9.343, 18.921], [2.54, 6.681, 16.89], [0.815, 4.208, 19.108], [6.042, 5.173, 17.491], [0.205, 2.87, 16.719], [1.512, 4.021, 15.966], [8.177, 4.3, 15.466]]}, "run_times": ["melt and quench of 2 cells with the learned potential PET-MAD, 64 runs (180 atoms): 2,387 to 5,662 s each on 4 vCPUs (AMD EPYC, Intel Xeon).", "r²SCAN relaxation, 128 runs (180 atoms): 97 to 650 s each on 16 vCPUs (AMD EPYC, Intel Xeon).", "HSE06 single point, 4 runs (180 atoms): 464 to 600 s each on 16 vCPUs (AMD EPYC)."]}